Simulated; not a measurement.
{"formula": "CsPuCl14", "space_group": "C2", "property": "plasma frequency and Fermi velocity", "method": {"name": "r²SCAN+rVV10", "program": "The DFT code and BoltzTraP2 26.3.1", "known_error": "In our tests on 28 metals, its plasma frequencies missed the measured ones by 13% in the median and were mostly too high, most of all in the magnets Fe and FeSn, at 1.7 and 2.6 times the measured."}, "notes": ["BoltzTraP2 interpolated the bands from 15337 irreducible k-points. The sums over the Fermi surface are at 300 K, without spin–orbit coupling. The plasma frequency is Drude's, unscreened. All electrons are taken to have one mean free path λ, which isn't calculated. Correlations that make electrons heavier are left out.", "In reality an actinide's 5f bands are much changed by spin–orbit coupling and by correlation, which are left out, so these figures are only a rough guide wherever those bands reach the Fermi level.", "These are the figures of the magnetic order that is given, and can change much with that order.", "The remaining notes are on the crystal's structure and ground state.", "A partly filled 5f shell has several states in r²SCAN, and a calculation can end in one that is up to 0.1 eV per atom above the lowest, with another gap and another ranking of the magnetic orders.", "r²SCAN+rVV10 can give a metal moments that are too large, or that the real one lacks, and can choose the wrong order."], "caution": "Some of these results are doubtful; see the notes after them.", "values": {"plasma_frequency_eV": 1.87, "rms_fermi_velocity_1e5_m_per_s": 3.69, "resistivity_times_mean_free_path_1e-16_ohm_m2": 90.2, "lowest_plasma_frequency_eV": null, "highest_plasma_frequency_eV": 3.23, "resistivity_times_mean_free_path_along_best_axis_1e-16_ohm_m2": 31.6, "resistivity_times_mean_free_path_along_worst_axis_1e-16_ohm_m2": null, "spin_polarisation_of_current_percent": -32}, "structure": {"cell": {"a": 9.288, "b": 14.278, "c": 7.409, "beta": 100.44}, "sites": [["Cs", "2a", 0, 0, 0], ["Pu", "2a", 0, 0.6721, 0], ["Cl", "2b", 0, -0.054, 0.5], ["Cl", "2b", 0, 0.4494, 0.5], ["Cl", "4c", 0.055, 0.2297, 0.7979], ["Cl", "4c", 0.104, 0.6748, 0.3326], ["Cl", "4c", 0.1288, 0.1803, 0.3586], ["Cl", "4c", 0.1843, 0.7964, 0.9499], ["Cl", "4c", 0.1584, 0.5408, 0.9319], ["Cl", "4c", 0.2546, 0.9144, 0.4916]], "relaxed_in": "r²SCAN+rVV10", "starting_structure": "a calculated one from the Alexandria database"}, "ground_state": {"method": "r²SCAN+rVV10", "program": "dft", "energy_above_hull_meV_per_atom": 114, "magnetic_order": "ferromagnetic", "kind_of_order_is_decided_in_this_method": false}, "notes_on_the_results": {"notes": ["The plasma frequency is 3.23 eV along a, 0.21 normal to the ab plane and 0.08 along b, with a root mean square of 1.87.", "The resistivity times λ is 31.6 × 10⁻¹⁶ Ω m² along a, 689 normal to the ab plane and 4900 along b, with a harmonic mean of 90.2. A product of over 999 isn't given as a value, since it is only rough, and the k-mesh's noise can make it far too low.", "The mean plasma frequency is 1.09 eV for the majority spin and 1.52 eV for the minority spin, which add in squares. In these sums the two spins have 0.26 and 0.03 states per eV and atom, with root-mean-square velocities of 2.28 and 9.09 × 10⁵ m/s. With one relaxation time, the current's spin polarisation is 32%, in favour of the minority spin.", "The figures for the poorest direction aren't settled, since a plasma frequency differs by 0.11 eV between the two densest k-meshes that were used.", "Its free electrons move almost only along one direction. Such a metal often opens a gap by a Peierls distortion, which needs a larger cell or less symmetry than the relaxation allows.", "The remaining notes are on the crystal's structure and ground state.", "The crystal's relaxation moved far from the starting structure.", "The ground state's moments on plutonium are the spins alone, without the orbital moments that spin–orbit coupling brings. The real moments on plutonium, and their order, may be quite different, or they may vanish.", "The magnetic order is undecided, since the lowest states are too close to rank with confidence.", "r²SCAN puts the filled 5f levels of plutonium too high and the empty ones too low, which can close a gap, and then makes its magnetic order unreliable. Such salts are usually insulators, so the real crystal may well have a gap."]}, "run_times": {"this_property": ["r²SCAN+rVV10 single point with band energies, 60 runs (16 atoms, 216 k-points, spin-polarised): from 3.7 min (bands at 138 k-points) to 17 min (bands at 518 k-points) on 16 vCPUs, summing to 8.8 h.", "BoltzTraP2, band interpolation and Boltzmann transport, 5 runs (16 atoms): from 5 s (12 bands, 138 irreducible k-points) to 42 s (13 bands, 2,589 irreducible k-points) on 4 vCPUs, summing to 67 s.", "BoltzTraP2, band interpolation and Boltzmann transport, 2 runs (16 atoms, 13 bands): 1.9 min (7,096 irreducible k-points) and 13 min (15,337 irreducible k-points) on 32 vCPUs (Intel Xeon).", "Together these used 149 vCPU-hours."]}}